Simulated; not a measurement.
{"formula": "V5RhPt4", "space_group": "P4/mmm", "property": "plasma frequency and Fermi velocity", "method": {"name": "r²SCAN", "program": "The DFT code and BoltzTraP2 26.3.1", "known_error": "In our tests on 28 metals, its plasma frequencies missed the measured ones by 13% in the median and were mostly too high, most of all in the magnets Fe and FeSn, at 1.7 and 2.6 times the measured."}, "notes": ["BoltzTraP2 interpolated the bands from 3575 irreducible k-points. The sums over the Fermi surface are at 300 K, without spin–orbit coupling. The plasma frequency is Drude's, unscreened. All electrons are taken to have one mean free path λ, which isn't calculated. Correlations that make electrons heavier are left out.", "These are the figures of the magnetic order that is given, and can change much with that order.", "The remaining notes are on the crystal's structure and ground state.", "r²SCAN can give a metal moments that are too large, or that the real one lacks, and can choose the wrong order."], "values": {"plasma_frequency_eV": 4.15, "rms_fermi_velocity_1e5_m_per_s": 3.84, "resistivity_times_mean_free_path_1e-16_ohm_m2": 11.8, "lowest_plasma_frequency_eV": 3.83, "highest_plasma_frequency_eV": 4.3, "resistivity_times_mean_free_path_along_best_axis_1e-16_ohm_m2": 10.7, "resistivity_times_mean_free_path_along_worst_axis_1e-16_ohm_m2": 15.0}, "structure": {"cell": {"a": 2.71, "c": 19.15}, "sites": [["V", "1a", 0, 0, 0], ["V", "2g", 0, 0, 0.2023], ["V", "2g", 0, 0, 0.4051], ["Rh", "1d", 0.5, 0.5, 0.5], ["Pt", "2h", 0.5, 0.5, 0.1013], ["Pt", "2h", 0.5, 0.5, 0.3028]], "relaxed_in": "r²SCAN", "starting_structure": "a calculated one from the Alexandria database"}, "ground_state": {"method": "r²SCAN", "program": "dft", "energy_above_hull_meV_per_atom": 42, "magnetic_order": "antiferromagnetic"}, "notes_on_the_results": {"notes": ["The plasma frequency is 4.30 eV in the ab plane and 3.83 along c, with a root mean square of 4.15. On their own k-mesh, these sums have 0.63 states per eV and atom at the Fermi level.", "The resistivity times λ is 10.7 × 10⁻¹⁶ Ω m² in the ab plane and 15.0 along c, with a harmonic mean of 11.8."]}, "run_times": {"this_property": ["r²SCAN single point with band energies, 25 runs (20 atoms, 324 k-points, spin-polarised): from 34 s (bands at 44 k-points) to 2.0 min (bands at 320 k-points) on 16 vCPUs (AMD EPYC), summing to 35 min.", "BoltzTraP2, band interpolation and Boltzmann transport, 5 runs (20 atoms, 38 bands): from 7 s (44 irreducible k-points) to 27 s (1,296 irreducible k-points) on 4 vCPUs (AMD EPYC), summing to 61 s.", "BoltzTraP2, band interpolation and Boltzmann transport (20 atoms, 38 bands, 3,575 irreducible k-points): 1.9 min on 32 vCPUs (AMD EPYC).", "Together these used 11 vCPU-hours."]}}